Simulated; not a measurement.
{"formula": "CeCo3B2", "space_group": "P6/mmm", "property": "relaxed structure and ground state", "method": {"name": "MS2", "program": "VASP 6.6.1", "in_general": "The crystal is relaxed with density functional theory in VASP, a plane-wave PAW code, using MS2, a meta-GGA functional, with spin. DFT starts from a learned potential's guess (PET-MAD or PET-OMat) where that lies near the starting structure, and from the starting structure too where the guess goes far. A few collinear magnetic orders are tried wherever a moment survives, and the relaxation keeps the starting symmetry unless such an order lowers it. All this is at 0 K, for perfectly ordered crystals, without zero-point energy, spin–orbit coupling, a Hubbard U or long-range dispersion forces. VASP gives the energies, forces and stresses, and our own optimiser moves the atoms and the cell, with the stress corrected for the finite cutoff. In our tests, runs on one structure settled in states up to 0.17 eV per atom apart, and volumes were up to 8% too small.", "caveats": ["In our tests on magnetic metals, MS2's runs in VASP on one structure settled in states up to 0.17 eV per atom apart."]}, "notes": ["Ce's 4f electrons are in the valence. Functionals often place such levels poorly, and we haven't tested MS2 on them."], "structure": {"cell": {"a": 5.093, "c": 2.905}, "sites": [["Ce", "1a", 0, 0, 0], ["Co", "3g", 0.5, 0, 0.5], ["B", "2c", "1/3", "2/3", 0]], "relaxed_in": "MS2", "starting_structure": "a measured one from the Crystallography Open Database", "before_relaxation": {"space_group": "P6/mmm", "cell": {"a": 5.061, "c": 3.038}, "sites": [["Ce", "1a", 0, 0, 0], ["Co", "3g", 0.5, 0, 0.5], ["B", "2c", "1/3", "2/3", 0]]}}, "values": {"volume_Å3_per_atom": 10.88, "density_g_per_cm3": 8.61, "formation_energy_eV_per_atom": -0.373, "band_gap_eV": 0.0, "magnetic_order": "ferrimagnetic", "net_spin_moment_μB_per_formula_unit": 0.12, "largest_atomic_spin_moment_μB": 0.71}, "measured": ["Measured at an unlisted temperature: a = 5.061 Å and c = 3.038 Å (Monatshefte für Chemie 104, 1623, 1973; COD 1510931). The relaxed volume is 3.2% smaller."], "notes_on_the_results": {"notes": ["Relaxed CeCo₃B₂: space group P6/mmm, 6 atoms in the primitive cell, 10.88 Å³ per atom, 8.61 g/cm³", "Neighbours: Ce has 2 Ce at 2.91 Å, 12 Co at 2.93 Å and 6 B at 2.94 Å. Co has 4 B at 2.07 Å, 4 Co at 2.55 Å and 4 Ce at 2.93 Å [2 more Co at 2.91 Å]. B has 6 Co at 2.07 Å and 3 Ce at 2.94 Å [BCo₆Ce₃ tricapped trigonal prism].", "Formation energy: −0.373 eV per atom, from fcc Ce (space group Fm-3m), ferromagnetic fcc Co (space group Fm-3m, not its usual form) and α-rhombohedral B (space group R-3m).", "Magnetism: ferrimagnetic, with a net moment of 0.12 μB per formula unit (μ₀M = 0.021 T). Co spins are opposed in 2/3 of the Co–Co pairs at 2.55 Å and in none at 2.91 Å. The moments within atomic spheres, whose radii are about 0.4 of each atom's shortest bond and so grow with it, are Ce 0.59; Co 0.71 and −0.68 μB.", "This is the lowest state found from 11 collinear starts. On the structure relaxed from parallel spins, rougher runs with fewer k-points give the states these energies in meV per Ce or Co atom, by the share of pairs that are opposed: 2/3 of Co–Co at 2.55 Å, none at 2.90 Å, 1/3 at 4.42 Å and 1/3 of Ce–Co at 2.93 Å, −18.3; 2/3 of Co–Co at 2.55 Å, none at 2.90 Å, 2/3 at 4.42 Å and 1/3 of Ce–Co at 2.93 Å, −17.1; 1/3 of Co–Co at 2.55 Å, none at 2.90 Å, 2/3 at 4.42 Å and 1/3 of Ce–Co at 2.93 Å (0.5 μB on Ce), −9.8; Ce opposed to Co (none of Co–Co at 2.55 Å, none at 2.90 Å, none at 4.42 Å and all of Ce–Co at 2.93 Å) (0.5 μB on Co), 0. The order that ends lowest has 2/3 of Co–Co at 2.55 Å, none at 2.90 Å, 2/3 at 4.42 Å and 2/3 of Ce–Co at 2.93 Å opposed. With each relaxed and with the full k-points, this state lies 38 meV per Ce or Co atom below parallel spins. The order that is lowest in the list ends 4.1 meV per Ce or Co atom above this one. The list leaves out further states, from +56 up.", "This order strains the crystal by up to 0.2%, which is averaged out in the structure above.", "Band gap (MS2): none, so it is a metal. The density of states at the Fermi level, averaged over about 0.1 eV, is 0.43 per eV per atom. Its spin polarisation is 61%, in favour of the majority spin."]}, "run_times": {"this_calculation": ["VASP, MS2 single point, 18 runs: from 2.7 min (6 atoms, 396 k-points, light settings) to 4.2 h (12 atoms, 6×6×6 k-mesh, spin-polarised, light settings) on 4 vCPUs (AMD EPYC), summing to 23 h.", "VASP, MS2 single point, 4 runs (spin-polarised): from 81 min (12 atoms, 216 k-points, light settings) to 2.9 h (6 atoms, 896 k-points) on 16 vCPUs, summing to 7.4 h.", "The learned potential PET-OMat, finite-difference Hessian to precondition DFT's relaxation, 12 runs: from 9 s (6 atoms) to 15 s (12 atoms) on 4 vCPUs (AMD EPYC), summing to 2.2 min.", "VASP, MS2 relaxation, 10 runs (spin-polarised): from 17 min (6 atoms, 360 k-points, 4 steps) to 1.8 h (12 atoms, 180 k-points, 4 steps) on 16 vCPUs, summing to 8.6 h.", "VASP, MS2 relaxation (6 atoms, 360 k-points, 4 steps): 21 min on 4 vCPUs (AMD EPYC).", "VASP, MS2 relaxation (12 atoms, 448 k-points, spin-polarised, 4 steps): 74 min on 32 vCPUs (Intel Xeon).", "VASP, MS2 single point with band energies, 3 runs (6 atoms, 896 k-points, bands at 289 k-points, spin-polarised): 44 to 55 min each on 16 vCPUs (Intel Xeon), summing to 2.5 h.", "Together these used 429 vCPU-hours."]}}